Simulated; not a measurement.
{"formula": "Rb2Se2O7", "space_group": "C2/c", "property": "elastic stiffness", "method": {"name": "r²SCAN, from the stresses under strains of about 1% with the atoms relaxed, at 0 K", "program": "dft", "known_error": "In our tests of r²SCAN on semiconductors and insulators without moments, the bulk modulus was typically 6% from the measured one (167 crystals), and the shear modulus 4%, mostly too high (57)."}, "notes": ["The constants are the independent ones, in Voigt's notation, with x along a and y in the plane of a and b.", "The first three moduli are a polycrystal's, as Hill's means of Reuss's and Voigt's bounds, and they give the sound speeds and the Debye temperature. The hydrostatic bulk modulus is a single crystal's, in the limit of zero pressure. The minimum conductivity is Cahill's estimate of what vibrations alone would carry in the same solid fully disordered, at high temperature, and isn't the crystal's.", "An elastically stable crystal can still have unstable vibrations.", "The remaining notes are on the crystal's structure and ground state.", "The gap in r²SCAN is typically 20 to 30% too narrow, by our tests."], "caution": "The crystal's structure or ground state is in some doubt; see the notes after the results.", "structure": {"cell": {"a": 13.161, "b": 7.807, "c": 7.807, "beta": 94.01}, "sites": [["Rb", "8f", 0.1453, 0.1457, 0.3601], ["Se", "8f", 0.1046, 0.3232, 0.8645], ["O", "4e", 0, 0.5656, 0.25], ["O", "8f", 0.0561, 0.2066, 0.0101], ["O", "8f", 0.1574, 0.2062, 0.7239], ["O", "8f", 0.1729, 0.4837, 0.9343]], "relaxed_in": "r²SCAN", "starting_structure": "a calculated one from the Materials Project"}, "values": {"bulk_modulus_GPa": 22.2, "shear_modulus_GPa": 10.4, "young_modulus_GPa": 27.0, "poisson_ratio": 0.3, "elastically_stable": true, "elastic_constants_GPa": {"C11": 41.1, "C12": 11.7, "C13": 14.1, "C22": 45.0, "C23": 11.2, "C33": 44.3, "C44": 8.4, "C55": 9.8, "C66": 7.2, "C15": -4.5, "C25": -4.8, "C35": 0.3, "C46": -2.2}, "density_g_per_cm3": 3.66, "hydrostatic_bulk_modulus_GPa": 21.7, "bulk_modulus_bounds_GPa": [21.7, 22.7], "shear_modulus_bounds_GPa": [9.5, 11.3], "universal_anisotropy_index": 1.0, "bulk_over_shear_modulus": 2.14, "young_moduli_along_x_y_z_GPa": [33.6, 38.7, 37.6], "linear_compressibilities_along_x_y_z_per_TPa": [16.9, 16.2, 13.0], "longitudinal_sound_speed_km_per_s": 3.14, "transverse_sound_speed_km_per_s": 1.69, "mean_sound_speed_km_per_s": 1.88, "debye_temperature_K": 213, "minimum_lattice_thermal_conductivity_W_per_m_K": 0.52}, "ground_state": {"method": "r²SCAN", "program": "dft", "energy_above_hull_meV_per_atom": 0, "magnetic_order": "none"}, "notes_on_the_results": {"notes": ["The remaining notes are on the crystal's structure and ground state.", "Learned potentials relaxed some other structures of this formula and put them higher, and DFT didn't calculate them, so one may still be lower."]}, "run_times": {"this_property": ["r²SCAN relaxation in a fixed cell for the elastic constants, 6 runs (22 atoms, 48 k-points): from 20 s (4 steps) to 2.2 min (7 steps) on 4 vCPUs, summing to 7.6 min.", "r²SCAN relaxation in a fixed cell for the elastic constants, 2 runs (22 atoms, 48 k-points, 9 steps): 4 s each on one H100 GPU.", "r²SCAN relaxation in a fixed cell for the elastic constants (22 atoms, 48 k-points, 8 steps): 43 s on 16 vCPUs (AMD EPYC).", "Together these used 42 vCPU-minutes and 9 s of an H100."]}}